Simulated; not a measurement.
{"step": "MoO(OH)Cl2* + H* → MoOCl2* + H2O*", "face": "tetragonal MoSi₂(110)", "about": "Part of a network of reactions for the thermal atomic layer deposition of MoSi2 on itself. The slab was cut from the crystal at rev-vdW-DF2's lattice (a = 3.215, c = 7.867 Å), and is 6.8 Å thick, with its lowest 50% of atoms held and Mo and Si outermost. In rev-vdW-DF2 its surface energy is 8% above that of the lowest face that was tried, (112), at chemical potentials midway between those of the film's equilibria with its two neighbouring solids. In rev-vdW-DF2's tests of this slab with Cl, CO and an adatom, a finer k-mesh than the energies' moved an energy of adsorption by up to 0.005 eV (0.2%), a wider cell (where the site was the same) by 0.007 eV (0.3%), and more held layers by 0.04 eV (2.1%), where the percentages are of those energies' mean size. The film is taken to be this form of the crystal, though it may grow in another, or be amorphous.", "method": "Plane-wave PAW DFT in our DFT code. rev-vdW-DF2 made the structures and vibrations, from starts that learned potentials proposed, and r²SCAN+rVV10, optB88-vdW and RPBE are single points on those structures. optB88-vdW is close kin to rev-vdW-DF2, so their agreement shows little, and RPBE has no dispersion, so it binds large fragments too weakly. A star marks what is adsorbed. Each fragment is alone in its cell on a clean face, where a film that grows is crowded and rough. Energies are electronic, with no zero-point energy unless they say so. The slab is Mo28Si56, with its lowest 42 atoms held, in a cell of 1.25 nm² by 25 Å, with a dipole correction. Its k-mesh is 2×2 shifted for structures and 3×3 for energies, which are extrapolated from a Gaussian smearing of 0.2 eV. Each energy had a search for lower electronic states. rev-vdW-DF2's also tested for a magnet, and the other methods have spin only where it found one. Wavenumbers are with the slab held still, so by the reduced mass the stretch of a bond to one of its atoms is too low, by up to about half where that atom is much the lighter. Reactants and products are each at their lowest found, and apart, from runs that aren't among those timed here. Atoms count as bonded within 1.22 times the sum of their covalent radii plus 0.1 Å, and hollows of different stacking aren't told apart.", "search": "The learned potential PET-MAD began 36 scans and 80 guesses with the bonds half made, and refined the lowest, which it also tried at 24 other places. Another learned potential climbed from 32 copies of the lowest tops. DFT tried 3 of the lowest paths, and a lower one may exist. Moves between sites and conformers are taken to be faster than the step. One calculator jumped between all these structures, which is the likely cause of any warning on its trajectory's energy.", "known_errors": ["Against 15 barriers of small molecules on Ru, Rh, Ir and NiAl, derived from measurements (three are those of functionals that match molecular beams, one of them RPBE), the mean absolute error was 0.41 eV (46% of the mean size) in rev-vdW-DF2, 0.50 (55%) in r²SCAN+rVV10, 0.35 (39%) in optB88-vdW and 0.16 (18%) in RPBE. On average rev-vdW-DF2 put the 7 from the gas 0.56 eV (77%) too low, the 5 splittings on the surface 0.29 eV (31%) too low and the 3 recombinations 0.28 eV (22%) too high. In rev-vdW-DF2, 29 differences between them of over 0.2 eV (0.87 on average) were 58% off, and 86% had the right sign. So rev-vdW-DF2 missed our pass mark (0.2 eV and 25%, with differences under 50% off and 85% right in sign). RPBE met it. Trends between faces are barely tested. No measured case had a halogen, a precursor or a large ligand, or was on Mo or a silicide.", "In all 26 whole reactions that were checked against tabulated enthalpies (of metal halides, carbonyls and RuO₄), all four methods put the way from the gaseous precursor to the film too far uphill, by a mean 1.6 to 1.9 eV a molecule (47% to 57% of the mean size). Their spread doesn't show this error, and how it's shared among the steps is unknown.", "A random 162 steps were searched again on PET-MAD alone, about three times as hard and from another seed. In rev-vdW-DF2 its top was over 0.1 eV lower (about 14% of a typical barrier) in 24, and that much higher in 11. Only 10 of the lower ones were converged saddles that lead to the products, and those were at most 0.5 eV lower.", "As a test of the program alone, VASP made r²SCAN+rVV10 single points on the same structures for 1099 steps of smaller fragments without spin. Its barriers differed from our DFT code's by a mean 0.004 eV (0.6% of their mean size), and by at most 0.03."], "outcome": "The top is a saddle that was converged on DFT's forces, with a negative curvature along its mode. DFT relaxations from its two sides gave the structures before and after it. Those could stop at 0.05 eV/Å, so either may be a shelf and no true minimum. It's the highest point of a path of several stages, not all of which DFT followed.", "top_above_the_reactants_eV": {"r²SCAN+rVV10": 1.42, "optB88-vdW": 1.47, "RPBE": 1.32}, "reaction_energy_eV": {"rev-vdW-DF2": 0.42, "r²SCAN+rVV10": 0.32, "optB88-vdW": 0.42, "RPBE": 0.39, "range": "0.10 eV, 26% of their mean size (0.10 eV without RPBE)", "signs": "agree"}, "rates": {"about": "By transition-state theory, at kT/h over the highest in free energy of the top and the two sides, with no tunnelling, diffusion or count of equivalent paths. Where two fragments meet, a constant is per site, and is to be multiplied by both coverages. The adsorbate's atoms vibrate harmonically on a rigid slab, with imaginary modes and those under 50 cm⁻¹ raised to that, which understates the entropy of what is loosely bound.", "°C": [200, 300, 400], "forward": {"rev-vdW-DF2_zero_point_change_to_the_top_eV": -0.01, "rev-vdW-DF2_prefactor_over_the_top_at_300_°C_per_s": "5.5e+12", "log10_rate_constant_per_s": {"rev-vdW-DF2": [-2.0, 0.6, 2.4], "r²SCAN+rVV10": [-2.2, 0.4, 2.2], "optB88-vdW": [-2.8, -0.1, 1.8], "RPBE": [-1.2, 1.3, 3.0], "range": [1.6, 1.4, 1.2], "range_without_RPBE": [0.8, 0.7, 0.6]}}, "backward": {"rev-vdW-DF2_zero_point_change_to_the_top_eV": -0.17, "rev-vdW-DF2_prefactor_over_the_top_at_300_°C_per_s": "2.5e+12", "log10_rate_constant_per_s": {"rev-vdW-DF2": [3.8, 5.3, 6.4], "r²SCAN+rVV10": [2.5, 4.3, 5.5], "optB88-vdW": [3.0, 4.6, 5.8], "RPBE": [4.3, 5.7, 6.7], "range": [1.8, 1.4, 1.2], "range_without_RPBE": [1.3, 1.0, 0.9]}}}, "in_rev-vdW-DF2": {"apart": {"MoO(OH)Cl2*": "Mo to 2 Mo and 2 Si; Cl to 1 Mo (×2); O to 1 Mo (×2)", "H*": "H to 1 Mo", "MoOCl2*": "Mo to 2 Mo and 2 Si; Cl to 1 Mo (×2); O to 1 Mo and 1 Si", "H2O*": "O to 1 Mo"}, "along_the_path": {"before": {"eV_against_the_top_on_the_structures_mesh": -0.84, "parting_Mo1–O4_Å": 2.06, "forming_O4–H7_Å": 2.31, "bonded": "Mo to 2 Mo and 2 Si; Cl to 1 Mo; O to 1 Mo (×2); H to 1 Mo and 1 Si"}, "top": {"eV_against_the_top_on_the_structures_mesh": 0.0, "parting_Mo1–O4_Å": 2.27, "forming_O4–H7_Å": 1.34, "bonded": "Mo to 2 Mo and 2 Si; Cl to 1 Mo; O to 1 Mo (×2); H to 1 Mo"}, "after": {"eV_against_the_top_on_the_structures_mesh": -0.62, "parting_Mo1–O4_Å": 2.27, "forming_O4–H7_Å": 0.98, "bonded": "Mo to 2 Mo and 2 Si; Cl to 1 Mo; O to 1 Mo"}}, "at_the_top": {"bonds_to_the_slab_Å": {"Mo1–Si(s)": [2.49, 2.53], "Mo1–Mo(s)": [2.91, 3.08], "Cl2–Mo(s)": [2.92], "O4–Mo(s)": [2.37], "O6–Mo(s)": [2.09], "H7–Mo(s)": [1.92]}, "own_bonds_Å": {"Mo1–Cl2": 2.44, "Mo1–Cl3": 2.42, "Mo1–O4": 2.27, "O4–H5": 0.98, "Mo1–O6": 1.81}, "bader_charge_e": -1.14, "bader_charges_e": {"Mo1": 1.26, "Cl2": -0.54, "Cl3": -0.56, "O4": -1.09, "H5": 0.56, "O6": -0.91, "H7": 0.14}, "work_function_eV": {"clean": 4.45, "with_it": 4.68}, "d_band_centre_of_the_bonded_atoms_when_clean_eV": -0.11, "largest_move_of_a_slab_atom_Å": 0.17, "wavenumbers_cm-1": "1295i 74 88 91 112 135 160 189 200 221 239 264 285 349 384 533 590 696 1003 1330 3588", "structure_Å": "Mo1 0.00 0.00 1.98; Cl2 2.32 -0.61 2.43; Cl3 -2.34 0.19 2.57; O4 -0.39 -2.21 2.32; H5 -1.28 -2.40 2.69; O6 0.30 1.78 2.10; H7 -0.09 -3.25 1.53; Si(s) 1.25 -0.35 -0.14; Si(s) -1.42 0.17 -0.10; Mo(s) -0.50 -2.25 -0.05; Mo(s) 0.35 2.14 0.04; Mo(s) 3.76 -0.77 -0.10"}}, "run_times": ["a search for a fragment's poses with the learned potential PET-MAD (90 atoms): 996 s on 16 vCPUs (Intel Xeon).", "a search for a step's saddles with the learned potential PET-MAD (91 atoms): 5,984 s on 16 vCPUs (Intel Xeon).", "rev-vdW-DF2 search for a saddle and its ends in our DFT code, with the learned potential PET-MAD choosing the steps, 2 runs (91 atoms): 1,754 to 1,932 s each on 16 vCPUs (Intel Xeon).", "rev-vdW-DF2 relaxation of a slab in our DFT code (84 atoms): 23 s on 16 vCPUs (AMD EPYC).", "rev-vdW-DF2 single point on a slab in our DFT code, with a search for lower electronic states, 3 runs (84 to 91 atoms): 23 to 313 s each on 16 vCPUs (AMD EPYC).", "r²SCAN+rVV10 single point on a slab in our DFT code, with a search for lower electronic states, 2 runs (84 to 91 atoms): 89 to 186 s each on 16 vCPUs (AMD EPYC).", "optB88-vdW single point on a slab in our DFT code, with a search for lower electronic states, 2 runs (84 to 91 atoms): 34 to 164 s each on 16 vCPUs (AMD EPYC, Intel Xeon).", "RPBE single point on a slab in our DFT code, with a search for lower electronic states, 2 runs (84 to 91 atoms): 37 to 53 s each on 16 vCPUs (AMD EPYC, Intel Xeon).", "searches for saddles and their ends with a learned potential, and not DFT (91 atoms): 28 s on one shared H100.", "rev-vdW-DF2 force constants of an adsorbate by finite differences in our DFT code, 2 runs (91 atoms): 481 to 904 s each on 16 vCPUs (AMD EPYC, Intel Xeon)."]}